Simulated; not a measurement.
{"formula": "RuIn3", "space_group": "P4_2/mnm", "property": "Seebeck coefficient against doping and temperature", "of": {"carriers": "holes"}, "method": {"name": "Boltzmann equation at a constant relaxation time, on r²SCAN's bands with spin–orbit coupling", "program": "The DFT code and BoltzTraP2 26.3.1", "known_error": "In our tests on 18 doped crystals with gaps under 1 eV in r²SCAN, it missed 76 measured coefficients by 24 μV/K in the median, and nine in ten by under 100."}, "notes": ["BoltzTraP2 interpolated the bands from 182 k-points that symmetry leaves distinct, and misses further points near the edges by about 3 meV.", "In an intermetallic compound of a transition metal, HSE06 can make the gap far too wide.", "The undoped values hang on the gap, and the coefficient above all on the assumption that electrons and holes have the same relaxation time. At 300 K they hold only for a perfect crystal, since a real one's defects can outnumber so few carriers.", "Each mass is that of one parabolic band with as many holes and the same conductivity or Seebeck coefficient. Those are of the holes alone, and count the undoped crystal's own among them.", "The values without an axis are for grains of all orientations side by side.", "While one sign of carrier conducts, the coefficient depends on how the relaxation time changes with energy, and not on its length. The second set of values has scattering in proportion to the density of states, which in doped crystals missed measurements by more, nearly always falling short, and sometimes had the wrong sign.", "The highest power factor is sought among the dopings of 10¹⁷ to 10²¹ per cm³ that give the coefficient the carriers' own sign, and leave the Fermi level within 0.5 eV of the gap.", "Doping only moves the Fermi level in the static crystal's bands, which is crude at 10²¹ per cm³. Phonon drag and polarons are left out, and whether the crystal can be so doped or so heated isn't calculated.", "The remaining notes are on the crystal's structure and ground state.", "In an intermetallic compound, boride, carbide or silicide of a transition metal, the gap in r²SCAN can be too wide as well as too narrow."], "caution": "Some of these results are doubtful; see the notes after them.", "structure": {"cell": {"a": 7.023, "c": 7.298}, "sites": [["Ru", "4f", 0.1561, 0.1561, 0], ["In", "4c", 0, 0.5, 0], ["In", "8j", 0.3449, 0.3449, 0.2636]], "relaxed_in": "r²SCAN", "starting_structure": "a calculated one from the Materials Project"}, "values": {"net_doping_per_cm3": [1e+18, 1e+19, 1e+20, 1e+21], "seebeck_coefficient_microvolt_per_K": {"300 K": [502, 307, 135, 54], "600 K": [262, 354, 230, 99], "900 K": [170, 194, 257, 136]}, "seebeck_coefficient_with_scattering_by_density_of_states_microvolt_per_K": {"300 K": [437, 242, 75, -12], "600 K": [318, 307, 150, 10], "900 K": [214, 217, 188, 43]}, "seebeck_coefficient_by_axis_microvolt_per_K": {"a": {"300 K": [494, 299, 129, 69], "600 K": [235, 352, 241, 124], "900 K": [171, 198, 276, 161]}, "c": {"300 K": [508, 313, 140, 38], "600 K": [286, 356, 221, 72], "900 K": [168, 189, 239, 104]}}, "conductivity_over_relaxation_time_1e18_per_ohm_m_s": {"300 K": [0.059, 0.58, 5.0, 31], "600 K": [0.28, 0.53, 4.0, 27], "900 K": [1.6, 1.7, 3.5, 23]}, "conductivity_over_relaxation_time_by_axis_1e18_per_ohm_m_s": {"a": {"300 K": [0.041, 0.4, 3.3, 23], "600 K": [0.2, 0.37, 2.7, 21], "900 K": [1.2, 1.3, 2.6, 19]}, "c": {"300 K": [0.094, 0.93, 8.4, 47], "600 K": [0.44, 0.86, 6.5, 39], "900 K": [2.4, 2.6, 5.3, 30]}}, "undoped_seebeck_coefficient_microvolt_per_K": {"300 K": 339, "600 K": 233, "900 K": 167}, "undoped_seebeck_coefficient_with_scattering_by_density_of_states_microvolt_per_K": {"300 K": 478, "600 K": 311, "900 K": 213}, "undoped_seebeck_coefficient_by_axis_microvolt_per_K": {"a": {"300 K": 300, "600 K": 202, "900 K": 168}, "c": {"300 K": 375, "600 K": 261, "900 K": 166}}, "undoped_conductivity_over_relaxation_time_1e18_per_ohm_m_s": {"300 K": 0.002, "600 K": 0.27, "900 K": 1.6}, "undoped_conductivity_over_relaxation_time_by_axis_1e18_per_ohm_m_s": {"a": {"300 K": 0.0015, "600 K": 0.19, "900 K": 1.2}, "c": {"300 K": 0.0032, "600 K": 0.41, "900 K": 2.4}}, "undoped_carriers_of_each_sign_per_cm3": {"300 K": 2.5e+16, "600 K": 4.7e+18, "900 K": 3.9e+19}, "fermi_level_below_the_valence_band_top_eV": {"300 K": [-0.09, -0.03, 0.05, 0.22], "600 K": [-0.16, -0.11, 0.01, 0.19], "900 K": [-0.15, -0.14, -0.06, 0.15]}, "conductivity_mass_in_electron_masses": {"300 K": [0.48, 0.49, 0.56, 0.92], "600 K": [0.65, 0.66, 0.71, 1.0], "900 K": [0.9, 0.91, 0.94, 1.2]}, "seebeck_mass_in_electron_masses": {"300 K": [1.1, 1.1, 1.1, 1.8], "600 K": [1.3, 1.3, 1.3, 1.8], "900 K": [1.5, 1.5, 1.6, 1.8]}, "highest_power_factor_over_relaxation_time_1e10_W_per_m_K2_s": {"300 K": 9.2, "600 K": 27, "900 K": 42}, "doping_at_that_power_factor_per_cm3": {"300 K": 9e+19, "600 K": 6e+20, "900 K": 7e+20}, "seebeck_coefficient_at_that_power_factor_microvolt_per_K": {"300 K": 145, "600 K": 119, "900 K": 154}, "gap_of_these_bands_eV": 0.39}, "ground_state": {"method": "r²SCAN", "program": "dft", "energy_above_hull_meV_per_atom": 0, "magnetic_order": "none"}, "notes_on_the_results": {"notes": ["The undoped crystal's own electrons and holes change the coefficient by 10 μV/K or more up to 10¹⁹ per cm³ at 600 K and up to 10²⁰ at 900 K, and the second set's often at heavier doping and lower temperature too. Those values hang on the gap, and on giving electrons and holes the same relaxation time. HSE06 gives these bands a gap of 0.56 eV.", "The bands have a gap of 0.39 eV, against a gap of 0.39 eV without spin–orbit coupling.", "Within 0.3 eV of their top, the valence bands have maxima at a point near k = (0.43, 0.43, 0.5) (one valley), at a point near k = (0.5, 0.4, 0.5) (4 valleys, 0.03 eV lower), at A (one valley, shared by 2 bands, 0.14 eV lower) and at M (one valley, shared by 2 bands, 0.28 eV lower). Here k is in the reciprocal axes of the conventional cell. Valleys with a barrier of under 15 meV between them count as one."]}, "run_times": {"this_property": ["r²SCAN+SOC single point with band energies, 4 runs (16 atoms, 48 k-points): from 24 s (bands at 20 k-points) to 63 s (bands at 95 k-points) on 16 vCPUs (AMD EPYC), summing to 2.8 min.", "BoltzTraP2, band interpolation and Boltzmann transport (16 atoms, 14 bands, 182 irreducible k-points): 7 s on 4 vCPUs (AMD EPYC).", "BoltzTraP2, band interpolation and search for valleys (16 atoms, 14 bands, 182 irreducible k-points): 5 s on 4 vCPUs (AMD EPYC).", "Together these used 45 vCPU-minutes."]}}